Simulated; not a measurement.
{"material": "amorphous Ta₅₄Si₂₅Zr₂₁ oxide", "nominal_atomic_percent": {"O": 69.42, "Si": 7.65, "Ta": 16.51, "Zr": 6.42}, "how_its_cells_were_made": "The learned potential PET-MAD-S 1.6 cooled 6 melts of about 99 atoms (starting temperature 4000 to 4500 K) at 88 to 98 K/ps, with its pressure corrected to DFT's, to 45% of their starting temperature, and then to 300 K in a few ps. VASP, in r²SCAN+rVV10 without spin, then relaxed each glass's atoms and volume at 0 K. Springs kept the hot anions from pairing. So fast a quench leaves more disorder than a real glass has, and the composition may really crystallise or unmix.", "cell": "Number 6 of 6. One cell's values scatter about the glass's.", "atoms_in_the_cell": {"O": 71, "Si": 7, "Ta": 18, "Zr": 6}, "structure": {"method": "A learned potential's quench, last relaxed in r²SCAN+rVV10 by our DFT code.", "cubic_cell_side_angstrom": 11.199, "positions_angstrom": {"O": [[1.7, 7.06, 5.15], [10.51, 8.78, 1.67], [9.53, 10.7, 7.03], [8.07, 2.44, 9.52], [4.0, 1.09, 7.38], [4.52, 10.6, 0.68], [1.78, 5.42, 7.8], [1.28, 8.94, 11.08], [3.39, 5.14, 5.63], [7.35, 1.16, 5.44], [10.55, 3.77, 2.35], [10.85, 6.66, 9.23], [8.42, 10.52, 4.19], [11.09, 10.75, 4.71], [1.59, 1.4, 9.08], [6.79, 9.36, 7.43], [1.31, 10.55, 2.37], [0.18, 3.5, 8.7], [6.61, 0.96, 11.13], [6.91, 3.25, 6.98], [10.42, 2.0, 6.36], [10.36, 7.44, 6.41], [4.44, 7.27, 5.41], [3.85, 8.19, 0.01], [1.45, 0.65, 0.25], [6.29, 0.65, 8.06], [5.76, 9.68, 9.79], [1.76, 2.04, 4.06], [8.62, 2.28, 1.37], [4.71, 6.28, 8.02], [0.88, 4.41, 5.12], [9.1, 10.79, 0.58], [10.82, 10.17, 9.42], [4.21, 5.2, 10.49], [6.42, 4.85, 9.51], [2.11, 2.83, 6.76], [5.24, 11.16, 5.4], [8.2, 10.72, 9.3], [5.42, 6.77, 3.06], [1.71, 10.53, 7.38], [0.54, 6.19, 1.79], [4.13, 8.73, 7.28], [9.4, 5.86, 1.13], [9.45, 1.87, 3.95], [6.02, 9.35, 3.39], [2.33, 3.62, 10.09], [10.85, 7.87, 3.98], [1.76, 8.0, 8.28], [10.32, 1.53, 10.43], [9.1, 8.44, 8.5], [3.24, 4.28, 3.26], [9.18, 4.95, 8.89], [7.92, 7.73, 2.62], [3.34, 5.98, 1.56], [3.22, 10.18, 9.6], [3.6, 1.1, 2.3], [10.93, 1.25, 1.92], [7.57, 6.35, 7.44], [4.15, 1.59, 10.31], [4.4, 3.68, 8.3], [1.85, 2.93, 1.18], [4.59, 2.61, 5.33], [10.29, 5.06, 6.67], [7.04, 7.63, 5.06], [4.72, 3.18, 1.09], [2.72, 9.83, 4.86], [6.22, 0.92, 2.56], [1.87, 6.14, 10.72], [11.18, 4.23, 11.07], [9.74, 5.8, 3.87], [2.41, 7.98, 2.67]], "Si": [[6.69, 10.39, 8.65], [6.56, 7.8, 3.54], [9.84, 2.33, 2.47], [10.76, 4.97, 1.28], [4.37, 9.63, 10.61], [9.46, 10.01, 8.49], [4.87, 5.05, 9.04]], "Ta": [[9.4, 6.68, 7.86], [5.88, 1.7, 6.48], [5.03, 1.21, 0.96], [2.93, 3.46, 4.96], [9.71, 7.24, 2.46], [9.62, 0.43, 5.29], [1.51, 9.64, 8.97], [3.31, 4.29, 0.69], [0.28, 3.43, 6.78], [2.24, 7.53, 0.81], [0.83, 5.28, 9.41], [3.31, 2.16, 8.78], [0.82, 2.27, 10.61], [11.07, 6.18, 5.13], [8.47, 1.18, 11.04], [1.78, 1.27, 2.37], [6.61, 11.03, 4.01], [7.71, 3.93, 8.57]], "Zr": [[1.15, 9.24, 3.9], [3.56, 10.41, 6.48], [6.04, 7.62, 6.75], [3.59, 6.35, 3.74], [11.07, 10.45, 0.71], [2.96, 6.91, 6.87]]}}, "density": {"method": "The volume that VASP's r²SCAN+rVV10 gave after the learned potential's quench.", "known_error": "It was 4% from the measured density (root mean square) in 45 oxide glasses and dense films.", "g_per_cm3": 6.07}, "thermal_conductivity": {"method": "Calculated by the harmonic theory of Allen and Feldman, in r²SCAN+rVV10 without spin, by our plane-wave PAW DFT code. That relaxed the cell's atoms again at its volume, to 0.003 eV/Å, and found its force constants by perturbation theory, at 500 eV and Γ. They were interpolated to 4×4×4 wavevectors, with the long-ranged forces of the Born charges. A mode's diffusivity sums its couplings to the others by the heat flux, and we gave that sum's delta function a Gaussian's standard deviation of 1.2 meV, which is four spacings of the lower half of the modes. The modes have Bose–Einstein statistics, and the structure is frozen at every temperature. Anharmonicity, the long free paths of sound waves, any electrons' heat and a film's interfaces are left out.", "known_error": "It usually reads low, and it failed its check on films. For about 55 bulk oxide glasses at room temperature, it gave a median 0.8 of the measured value, and 0.65 to 1.1 for eight in ten. About a quarter of those were measured as diffusivities, which we multiplied by our own heat capacities. For 19 oxide and nitride films the median was 0.8 too, but that range was 0.5 to 1.6, and it predicted the changes between one laboratory's films no better than assuming none. In–Zn and In–Ga–Zn oxides read 0.45 to 0.75, and no oxide of Hf or Zr could be checked. Other temperatures are nearly unchecked, and the cold values can be much lower still, as Si₃N₄'s was at 100 K.", "cautions": ["Some of these results are doubtful; see the notes after them."], "at_300_k_w_per_m_k": 0.648, "along_x_y_and_z_at_300_k_w_per_m_k": [0.646, 0.663, 0.637], "by_temperature_w_per_m_k": {"100 K": 0.338, "150 K": 0.454, "200 K": 0.538, "250 K": 0.601, "300 K": 0.648, "400 K": 0.714, "500 K": 0.753, "600 K": 0.778}, "notes_on_the_results": {"cautions": ["In this cell, some interpolated modes away from Γ are imaginary, and are left out."]}}, "dielectric_response": {"method": "Perturbation theory in r²SCAN+rVV10 by our DFT code, on a shifted 2×2×2 mesh, with the ions' part from the harmonic modes at Γ. One soft mode can dominate that part in a cell.", "known_error": "These weren't themselves checked against measurements. In 356 oxide cells both constants were a median 2% above those of a method in VASP, whose static constant erred by about 25% against measured oxides. That one was 1.6 to 1.8 times too high for five of nine films with much La or Zr, and only 0.4 to 0.6 of the four highest measured constants, those of Nb₂O₅, SrTa₂O₆, LaLuO₃ and a bismuth borate.", "electronic_dielectric_constant": 3.81, "static_dielectric_constant": 16.8, "mean_born_charges_e": {"O": -2.3, "Si": 3.88, "Ta": 5.84, "Zr": 5.15}}, "run_times": ["r²SCAN+rVV10 relaxation, perturbation theory with a field and Allen–Feldman sums in our DFT code (102 atoms): 621 s on 16 vCPUs (AMD EPYC)."]}